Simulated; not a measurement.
{"material": "amorphous Hf₅₄Al₂₃Sr₂₃ oxynitride with 50% N", "nominal_atomic_percent": {"Al": 9.9, "Hf": 23.24, "N": 28.49, "O": 28.49, "Sr": 9.9}, "how_its_cells_were_made": "The learned potential PET-MAD-S 1.6 cooled 6 melts of about 101 atoms (starting temperature 4400 to 4500 K) at 98 to 99 K/ps, with its pressure corrected to DFT's, to 45% of their starting temperature, and then to 300 K in a few ps. VASP, in r²SCAN+rVV10 without spin, then relaxed each glass's atoms and volume at 0 K. Springs kept the hot anions from pairing. So fast a quench leaves more disorder than a real glass has, and the composition may really crystallise or unmix.", "cell": "Number 1 of 6. One cell's values scatter about the glass's.", "atoms_in_the_cell": {"Al": 10, "Hf": 23, "N": 28, "O": 29, "Sr": 10}, "structure": {"method": "A learned potential's quench, last relaxed in r²SCAN+rVV10 by our DFT code.", "cubic_cell_side_angstrom": 11.386, "positions_angstrom": {"Al": [[4.73, 8.54, 3.65], [1.97, 10.93, 0.33], [4.76, 7.09, 6.36], [1.59, 2.57, 0.38], [2.78, 5.07, 11.36], [11.25, 8.99, 9.73], [10.98, 9.23, 1.46], [6.64, 6.36, 8.15], [6.23, 5.89, 3.2], [7.45, 5.4, 5.88]], "Hf": [[0.14, 4.71, 5.53], [10.6, 7.52, 4.17], [6.29, 0.0, 2.34], [1.94, 7.72, 1.04], [9.73, 6.3, 7.56], [0.53, 10.14, 6.67], [7.53, 8.53, 5.3], [1.92, 7.45, 6.0], [3.13, 6.09, 3.29], [0.06, 5.91, 9.98], [11.3, 5.35, 1.91], [9.36, 10.92, 4.02], [1.39, 3.56, 8.49], [9.6, 3.19, 11.27], [2.73, 10.38, 8.94], [2.78, 7.24, 9.21], [11.08, 1.72, 6.03], [8.83, 11.24, 7.66], [8.88, 10.79, 0.05], [2.82, 1.22, 6.72], [11.1, 1.09, 1.85], [8.8, 3.08, 7.79], [0.02, 0.74, 9.48]], "N": [[10.0, 10.68, 2.05], [9.82, 3.34, 5.91], [10.04, 1.09, 11.33], [10.55, 5.27, 3.78], [1.09, 7.67, 10.45], [0.93, 10.48, 10.25], [1.96, 5.59, 4.94], [0.9, 2.46, 10.1], [5.12, 10.32, 3.53], [9.07, 8.89, 4.07], [7.58, 10.16, 6.46], [10.28, 5.22, 0.08], [4.67, 4.86, 3.18], [3.73, 7.86, 5.06], [10.98, 4.85, 8.18], [0.71, 8.79, 4.98], [1.35, 0.32, 7.9], [4.18, 0.02, 7.8], [1.73, 8.71, 7.79], [1.39, 9.61, 1.46], [11.18, 7.49, 2.11], [1.98, 5.15, 9.67], [7.98, 5.16, 7.67], [3.65, 7.89, 2.28], [10.18, 1.54, 7.98], [1.26, 3.01, 6.33], [1.93, 5.57, 1.59], [1.71, 1.04, 1.43]], "O": [[8.34, 3.2, 1.32], [10.49, 9.98, 8.3], [6.21, 7.53, 4.01], [3.99, 8.78, 9.57], [7.68, 0.59, 3.69], [10.12, 7.38, 9.17], [1.47, 0.21, 5.39], [10.03, 9.12, 11.22], [5.74, 5.57, 6.51], [7.06, 10.31, 0.83], [3.45, 6.5, 7.42], [10.58, 1.34, 3.82], [0.08, 3.16, 1.39], [8.53, 6.87, 5.82], [10.18, 11.13, 5.92], [4.0, 1.88, 5.19], [7.56, 1.58, 7.33], [3.29, 2.83, 8.08], [3.65, 6.57, 11.06], [7.28, 4.91, 4.25], [11.14, 6.65, 6.13], [6.16, 7.84, 7.13], [5.46, 1.65, 1.7], [3.22, 3.38, 0.3], [8.34, 3.26, 9.8], [6.76, 6.18, 1.54], [3.45, 11.22, 10.75], [6.67, 7.03, 9.74], [8.14, 10.81, 9.54]], "Sr": [[6.08, 9.66, 8.65], [2.37, 10.25, 3.62], [5.95, 0.53, 5.74], [3.56, 2.45, 2.87], [6.12, 3.9, 0.92], [8.54, 6.97, 0.02], [3.79, 4.17, 6.01], [4.51, 1.69, 9.79], [5.37, 8.01, 0.37], [8.84, 3.23, 3.66]]}}, "density": {"method": "The volume that VASP's r²SCAN+rVV10 gave after the learned potential's quench.", "known_error": "It was 4% from the measured density (root mean square) in 45 oxide glasses and dense films.", "g_per_cm3": 6.87}, "thermal_conductivity": {"method": "Calculated by the harmonic theory of Allen and Feldman, in r²SCAN+rVV10 without spin, by our plane-wave PAW DFT code. That relaxed the cell's atoms again at its volume, to 0.003 eV/Å, and found its force constants by perturbation theory, at 500 eV and Γ. They were interpolated to 4×4×4 wavevectors, with the long-ranged forces of the Born charges. A mode's diffusivity sums its couplings to the others by the heat flux, and we gave that sum's delta function a Gaussian's standard deviation of 1.1 meV, which is four spacings of the lower half of the modes. The modes have Bose–Einstein statistics, and the structure is frozen at every temperature. Anharmonicity, the long free paths of sound waves, any electrons' heat and a film's interfaces are left out.", "known_error": "It usually reads low, and it failed its check on films. For about 55 bulk oxide glasses at room temperature, it gave a median 0.8 of the measured value, and 0.65 to 1.1 for eight in ten. About a quarter of those were measured as diffusivities, which we multiplied by our own heat capacities. For 19 oxide and nitride films the median was 0.8 too, but that range was 0.5 to 1.6, and it predicted the changes between one laboratory's films no better than assuming none. In–Zn and In–Ga–Zn oxides read 0.45 to 0.75, and no oxide of Hf or Zr could be checked. Other temperatures are nearly unchecked, and the cold values can be much lower still, as Si₃N₄'s was at 100 K.", "at_300_k_w_per_m_k": 0.609, "along_x_y_and_z_at_300_k_w_per_m_k": [0.556, 0.631, 0.639], "by_temperature_w_per_m_k": {"100 K": 0.334, "150 K": 0.433, "200 K": 0.509, "250 K": 0.566, "300 K": 0.609, "400 K": 0.663, "500 K": 0.695, "600 K": 0.714}}, "dielectric_response": {"method": "Perturbation theory in r²SCAN+rVV10 by our DFT code, on a shifted 2×2×2 mesh, with the ions' part from the harmonic modes at Γ. One soft mode can dominate that part in a cell.", "known_error": "These weren't themselves checked against measurements. In 356 oxide cells both constants were a median 2% above those of a method in VASP, whose static constant erred by about 25% against measured oxides. That one was 1.6 to 1.8 times too high for five of nine films with much La or Zr, and only 0.4 to 0.6 of the four highest measured constants, those of Nb₂O₅, SrTa₂O₆, LaLuO₃ and a bismuth borate.", "electronic_dielectric_constant": 4.59, "static_dielectric_constant": 16.6, "mean_born_charges_e": {"Al": 2.7, "Hf": 4.16, "N": -2.89, "O": -2.33, "Sr": 2.6}}, "run_times": ["r²SCAN+rVV10 relaxation, perturbation theory with a field and Allen–Feldman sums in our DFT code (100 atoms): 871 s on 16 vCPUs (AMD EPYC)."]}